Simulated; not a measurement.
{"formula": "CePt3Si", "space_group": "P4mm", "property": "magnetic ground state among collinear orders", "method": {"name": "r²SCAN", "program": "dft", "known_error": "On compounds of Ce, Yb and the actinides in our tests, it told rightly whether a magnet has a net moment or is an antiferromagnet in 29 of 41, and gave moments to 30 of 43 that have no magnetic order."}, "notes": ["The moments are spins alone, and a site's is that within a sphere whose radius is about 0.4 of its atom's shortest bond.", "The values with spin–orbit coupling rest on a further run, with no atom moved and the spins started along c. All the others leave it out. A small change in Ce's spin doesn't show that the coupling matters little.", "r²SCAN leaves the 4f electron of trivalent Ce at the Fermi level, which can make an insulator a metal. A partly filled 4f shell has several states in r²SCAN, and a calculation can end in one that is up to 0.1 eV per atom above the lowest.", "r²SCAN can give a metal moments that are too large, or that the real one lacks, and can choose the wrong order.", "The moment on Ce is the spin alone, without the orbital moment, which opposes the spin and is usually larger."], "caution": "Some of these results are doubtful; see the notes after them.", "structure": {"cell": {"a": 4.091, "c": 5.48}, "sites": [["Ce", "1a", 0, 0, 0], ["Pt", "1b", 0.5, 0.5, 0.1402], ["Pt", "2c", 0.5, 0, 0.4946], ["Si", "1b", 0.5, 0.5, 0.7203]], "relaxed_in": "r²SCAN", "starting_structure": "a calculated one from the Materials Project"}, "values": {"magnetic_order": "antiferromagnetic", "kind_of_order_is_decided_in_this_method": false, "net_moment_μB_per_formula_unit": 0.0, "site_moments_μB": {"Ce": [0.89, -0.89]}, "with_spin_orbit": {"sizes_of_spin_moments_μB": {"Ce": 0.84}}, "without_it_on_the_same_k_points": {"sizes_of_spin_moments_μB": {"Ce": 0.84}}, "list_of_orders": [{"order": "the ground state's order (spins opposed in none of the Ce–Ce pairs at 4.09 Å and half at 5.48 Å)", "energy_meV_per_magnetic_atom": -1.1}, {"order": "spins opposed in none of the Ce–Ce pairs at 4.09 Å and all at 5.48 Å", "energy_meV_per_magnetic_atom": -0.7}, {"order": "parallel spins", "energy_meV_per_magnetic_atom": 0}, {"order": "spins opposed in 1/4 of the Ce–Ce pairs at 4.09 Å and all at 5.48 Å", "energy_meV_per_magnetic_atom": 0.2}, {"order": "spins opposed in all of the Ce–Ce pairs at 4.09 Å and all at 5.48 Å", "energy_meV_per_magnetic_atom": 4.1}]}, "ground_state": {"method": "r²SCAN", "program": "dft", "energy_above_hull_meV_per_atom": 0}, "notes_on_the_results": {"notes": ["By their coarse meshes of k-points, the list's energies can be several meV off.", "The magnetic order is undecided, since the lowest states are too close to rank with confidence. One of them has a net moment of 1.0 μB per formula unit, and the values are for another. Spins are parallel out to 4.09 Å, and opposed in half of the Ce–Ce pairs at 5.48 Å and in none at 5.79 Å. The spins form (001) layers 5.5 Å apart, two up and two down.", "This is the lowest state found from nine collinear starts. The list's distances and energies, per Ce, are from rougher runs with fewer k-points, on the structure relaxed from parallel spins. With the full k-points, and relaxed only where that promised a gain, this state lies 1.7 meV per Ce below parallel spins. Relaxing this order promised next to no gain, so its structure is the one to which the parallel start relaxed. The list leaves out further states, from +32 up."]}}